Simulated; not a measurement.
{"formula": "Na3Ce2CdS6", "space_group": "C2/m", "property": "relaxed structure and formation energy", "method": {"name": "r²SCAN", "program": "dft", "known_error": "On compounds other than oxides and halides in our tests, it missed measured formation enthalpies by 0.06 eV per atom and volumes by 1.6% on average. Its competing phases and elements may have used any of our builds. Put on one zero, their energies agreed within 0.13 meV per atom in nine of ten, but about one magnetic run in fifty ended in another state."}, "notes": ["A learned potential took the relaxation's first steps, and DFT finished it. No distortion of lower symmetry was looked for, except any that an order of spins or orbitals brings, so the crystal may be unstable against one.", "The hull is built from a list of measured and predicted phases of these elements, in the same method. Most of those were relaxed by a learned potential and then loosely by DFT, which in a few left the potential's cell as it was.", "The states at the Fermi level are averaged over about 0.1 eV.", "A label such as Na1 counts that element's sites, in the structure's order.", "The formation energy is relative to bcc Na, fcc Ce, hcp Cd and orthorhombic S₈.", "Our list of phases has no other structure of this formula, so none was compared.", "r²SCAN leaves the 4f electron of trivalent Ce at the Fermi level, which can make an insulator a metal. A partly filled 4f shell has several states in r²SCAN, and a calculation can end in one that is up to 0.1 eV per atom above the lowest.", "r²SCAN can give a metal moments that are too large, or that the real one lacks, and can choose the wrong order.", "The moment on Ce is the spin alone, without the orbital moment, which opposes the spin and is usually larger."], "caution": "Some of these results are doubtful; see the notes after them.", "values": {"formation_energy_eV_per_atom": -1.719, "energy_above_hull_meV_per_atom": 12, "cohesive_energy_eV_per_atom": 4.22, "band_gap_eV": 0.0, "states_at_fermi_level_per_eV_per_atom": 0.89, "unenhanced_sommerfeld_coefficient_mJ_per_K2_per_mol_of_atoms": 2.09, "density_g_per_cm3": 3.89, "volume_Å3_per_atom": 23.26, "magnetic_order": "antiferromagnetic", "kind_of_order_is_decided_in_this_method": false, "net_moment_μB_per_formula_unit": 0.0, "dimensions_of_bonding": 3, "is_polar": false, "nearest_neighbours_Å": {"Ce–S": 2.78, "Cd–S": 2.79, "Na–S": 2.9}, "neighbours": {"Na1": "6 S (2 at 2.92 and 4 at 2.93 Å) [NaS₆ octahedron, angles 87 to 93°]", "Na2": "6 S (2 at 2.90, 2 at 2.93 and 2 at 2.95 Å) [NaS₆ octahedron, angles 86 to 95°]", "Ce": "6 S (2 at 2.78 and 4 at 2.79 Å) [CeS₆ octahedron]", "Cd": "6 S at 2.79 Å [CdS₆ octahedron]", "S1": "2 Ce at 2.79 Å, 1 Cd at 2.79 Å and 3 Na (2 at 2.90 and 1 at 2.92 Å)", "S2": "2 Ce at 2.78 and 2.79 Å, 1 Cd at 2.79 Å and 3 Na (2 at 2.93 and 1 at 2.95 Å)"}, "shortest_distances_of_other_pairs_Å": {"Na–Na": 3.94}, "lowest_mixture_of_other_formulas": [{"formula": "Na2CeS3", "space_group": "C2/m", "share_of_atoms": 0.5, "formation_energy_eV_per_atom": -1.796, "structure_is_by_analogy": true}, {"formula": "NaCeS2", "space_group": "R-3m", "share_of_atoms": 0.333, "formation_energy_eV_per_atom": -2.094, "structure_is_from": "the Materials Project"}, {"formula": "CdS", "space_group": "P6_3mc", "share_of_atoms": 0.167, "formation_energy_eV_per_atom": -0.81, "structure_is_from": "the Materials Project"}], "energy_above_that_mixture_meV_per_atom": 12}, "structure": {"cell": {"a": 6.978, "b": 12.056, "c": 7.03, "beta": 109.27}, "sites": [["Na", "2a", 0, 0, 0], ["Na", "4g", 0, 0.3367, 0], ["Ce", "4h", 0, 0.1672, 0.5], ["Cd", "2d", 0, 0.5, 0.5], ["S", "4i", 0.2431, 0, 0.7316], ["S", "8j", 0.2441, 0.3329, 0.7316]], "relaxed_in": "r²SCAN", "before_relaxation": {"source": "a calculated one from the Alexandria database", "space_group": "C2/m", "cell": {"a": 6.989, "b": 12.094, "c": 7.077, "beta": 109.17}, "sites": [["Na", "2a", 0, 0, 0], ["Na", "4g", 0, 0.337, 0], ["Ce", "4h", 0, 0.167, 0.5], ["Cd", "2d", 0, 0.5, 0.5], ["S", "4i", 0.241, 0, 0.7309], ["S", "8j", 0.2449, 0.3322, 0.731]]}}, "notes_on_the_results": {"notes": ["Through its 6 S, each Na shares edges with 6 Na, 4 Ce and 2 Cd, and corners with 4 Ce and 2 Cd. Through its 6 S, Ce shares edges with 6 Na, 3 Ce and 3 Cd, and corners with 6 Na. Through its 6 S, Cd shares edges with 6 Na and 6 Ce, and corners with 6 Na.", "The magnetic order is undecided, since the states that were compared may fill their orbitals differently.", "Any gap is under 0.05 eV. Its Fermi level lies less than 0.1 eV above a gap of about 1.2 eV, with 2 electrons between them for every 24 atoms, and less than 0.1 eV below a gap of about 0.6 eV, with 2 holes between them for every 24 atoms."]}, "run_times": {"relaxation_and_ground_state": ["The learned potential PET-MAD, first guess at the structure, which DFT may not use (12 atoms): 7 s on 4 vCPUs (AMD EPYC).", "r²SCAN single point, 2 runs (12 atoms): 10 s (32 k-points, spin-polarised) and 10 s (5×5×5 k-mesh, light settings) on 4 vCPUs (AMD EPYC).", "r²SCAN single point, 17 runs (spin-polarised): from 8 s (24 atoms, 75 k-points, light settings) to 2.1 min (24 atoms, 90 k-points, light settings) on 16 vCPUs, summing to 9.4 min.", "r²SCAN relaxation (12 atoms, 135 k-points, spin-polarised, 5 steps): 26 s on 16 vCPUs (Intel Xeon).", "r²SCAN single point, 2 runs (24 atoms, spin-polarised, light settings): 62 s (75 k-points) and 2.6 min (72 k-points) on 16 vCPUs (Intel Xeon).", "r²SCAN single point with band energies (24 atoms, 168 k-points, bands at 274 k-points, spin-polarised): 66 s on 16 vCPUs (AMD EPYC).", "Together these used 3.9 vCPU-hours."]}}